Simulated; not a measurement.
{"formula": "Cs2CuCl4", "space_group": "Pnma", "property": "the elastic constants, and the bulk, shear and Young's moduli", "method": {"name": "small strains, starting from the crystal as relaxed in RPBE", "program": "our DFT code", "run_in": "RPBE", "as_run": ["Our DFT code strained the relaxed crystal, in RPBE."], "in_general": "The cell is strained slightly along each independent direction, its atoms are relaxed, and the elastic constants are read from the stresses, in the ground state's own method and magnetic order. The moduli are Hill's means for a dense polycrystal at 0 K. They say how a perfect crystal gives at first, and nothing of when it yields or breaks. Our DFT code, VASP or ABINIT gives the forces and stresses, and our own scripts fit the constants to them. Outside our DFT code they also relax the atoms, and they correct VASP's stress for its cutoff."}, "notes": ["Our DFT code strained the relaxed crystal, in RPBE."], "caution": "Some of these results are doubtful; see the notes after them.", "structure": {"cell": {"a": 10.486, "b": 8.149, "c": 13.098}, "sites": [["Cs", "4c", 0.0097, 0.25, 0.1758], ["Cs", "4c", 0.1339, 0.25, 0.5951], ["Cu", "4c", 0.2285, 0.25, 0.9162], ["Cl", "4c", 0.0154, 0.25, 0.8756], ["Cl", "4c", 0.3396, 0.25, 0.0686], ["Cl", "8d", 0.2191, 0.0078, 0.3622]], "relaxed_in": "RPBE", "starting_structure": "a measured one from the Crystallography Open Database"}, "values": {"bulk_modulus_in_GPa": null, "shear_modulus_in_GPa": null, "Young's_modulus_in_GPa": null}, "notes_on_the_results": {"notes": ["Stiffness: a strain of about 1% moves atoms by up to 0.34 Å, too far for the stresses to be taken as linear in it, so there are no reliable elastic constants. The crystal is very soft along that motion, or unstable. Atoms of the site Cl2 move furthest, one of them roughly along b, under the strain ε₁ = +1%, ε₄ = +1.5% (x along a and y in the plane of a and b).", "A linear fit to the stresses all the same gives, in GPa, C₁₁ = 10.5, C₁₂ = 4.9, C₁₃ = 6.2, C₂₂ = 13.1, C₂₃ = 4.8, C₃₃ = 10.3, C₄₄ = −7.8, C₅₅ = 2.7, C₆₆ = −0.1 (atoms relaxed under strains of about 1%, x along a and y in the plane of a and b). By those the crystal would be mechanically unstable. These numbers may be far off, and don't count as results."]}, "run_times": {"this_calculation": ["Our DFT code, RPBE relaxation in a fixed cell for the elastic constants, 7 runs (28 atoms, 48 k-points, spin-polarised): from 31 s (1 step) to 4.8 min (7 steps) on 16 vCPUs, summing to 16 min."]}}